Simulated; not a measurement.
{"formula": "Y2Fe2Rh2IrB4", "space_group": "Fmmm", "property": "magnetic ground state among collinear orders", "method": {"name": "r²SCAN", "program": "dft", "known_error": "On metals of V to Ni other than oxides and halides in our tests, it told rightly whether a magnet has a net moment or is an antiferromagnet in 82 of 96, made strong magnets' net moments 14% too large on average, and gave moments to 13 of 22 that have no magnetic order. Its competing phases and elements may have used any of our builds. Put on one zero, their energies agreed within 0.13 meV per atom in nine of ten, but about one magnetic run in fifty ended in another state."}, "notes": ["The moments are spins alone, and a site's is that within a sphere whose radius is about 0.4 of its atom's shortest bond.", "The values with spin–orbit coupling rest on a further run, with no atom moved and the spins started along c. All the others leave it out.", "r²SCAN puts the magnetic metals Cr, Fe and Co too low in energy beside many of their compounds, so one that has been made can seem unstable, most of all where that element is among its competing phases.", "Plain r²SCAN's moments in the antiferromagnetic metals that we tested were about right where the measured ones are large, but 1 to 2 μB too high where those are about 2 μB or less. Plain r²SCAN also gives moments, small or large, to many metals that have no magnetic order."], "caution": "Some of these results are doubtful; see the notes after them.", "structure": {"cell": {"a": 5.239, "b": 9.581, "c": 11.06}, "sites": [["Y", "8i", 0, 0, 0.3541], ["Fe", "8f", 0.25, 0.25, 0.25], ["Rh", "8e", 0.25, 0.25, 0], ["Ir", "4a", 0, 0, 0], ["B", "16m", 0, 0.1597, 0.1408]], "relaxed_in": "r²SCAN", "starting_structure": "a calculated one from the Open Quantum Materials Database"}, "values": {"magnetic_order": "antiferromagnetic", "kind_of_order_is_decided_in_this_method": false, "net_moment_μB_per_formula_unit": 0.0, "site_moments_μB": {"Fe": [0.34, -0.34]}, "with_spin_orbit": {"sizes_of_spin_moments_μB": {"Fe": 0.32}}, "without_it_on_the_same_k_points": {"sizes_of_spin_moments_μB": {"Fe": 0.31}}, "list_of_orders": [{"order": "the ground state's order (spins opposed in all of the Fe–Fe pairs at 4.79 Å and all at 5.53 Å)", "energy_meV_per_magnetic_atom": -1.5}, {"order": "parallel spins", "energy_meV_per_magnetic_atom": 0}, {"order": "spins opposed in none of the Fe–Fe pairs at 4.79 Å and all at 5.53 Å", "energy_meV_per_magnetic_atom": 0.4}, {"order": "spins opposed in all of the Fe–Fe pairs at 4.79 Å and none at 5.53 Å", "energy_meV_per_magnetic_atom": 0.8}]}, "ground_state": {"method": "r²SCAN", "program": "dft", "energy_above_hull_meV_per_atom": 65}, "notes_on_the_results": {"notes": ["By their coarse meshes of k-points, the list's energies can be several meV off.", "The magnetic order is undecided, since the lowest states are too close to rank with confidence. One of them has a net moment of 0.5 μB per formula unit, and the values are for another. Spins are parallel out to 2.62 Å, and opposed in all of the Fe–Fe pairs at 4.79 Å and in none at 5.24 Å. The spins form alternating (011) layers, 3.6 Å apart. DFT often gives a metal weak moments that the real one lacks, so this one's may not be real.", "This is the lowest state found from 15 collinear starts. The list's distances and energies, per Fe, are from rougher runs with fewer k-points, on the structure relaxed from parallel spins. With the full k-points, and relaxed only where that promised a gain, this state lies 2.0 meV per Fe below parallel spins. Relaxing this order promised next to no gain, so its structure is the one to which the parallel start relaxed. The list leaves out the state without moments, which lies at +3.5."]}}